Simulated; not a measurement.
{"material": "amorphous Al₆₃Si₃₂Ti₅ oxide", "nominal_atomic_percent": {"Al": 23.46, "O": 62.76, "Si": 11.92, "Ti": 1.86}, "how_its_cells_were_made": "The learned potential PET-MAD-S 1.6 cooled 6 melts of about 102 atoms (starting temperature 3500 to 4200 K) at 78 to 93 K/ps, with its pressure corrected to DFT's, to 45% of their starting temperature, and then to 300 K in a few ps. VASP, in r²SCAN+rVV10 without spin, then relaxed each glass's atoms and volume at 0 K. Springs kept the hot anions from pairing. So fast a quench leaves more disorder than a real glass has, and the composition may really crystallise or unmix.", "cell": "Number 3 of 6. One cell's values scatter about the glass's.", "atoms_in_the_cell": {"Al": 24, "O": 64, "Si": 12, "Ti": 2}, "structure": {"method": "A learned potential's quench, last relaxed in r²SCAN+rVV10 by our DFT code.", "cubic_cell_side_angstrom": 10.611, "positions_angstrom": {"Al": [[1.57, 1.83, 10.45], [8.01, 7.3, 1.77], [3.37, 3.84, 2.99], [0.21, 4.25, 3.54], [6.04, 5.32, 3.64], [4.1, 1.99, 8.4], [9.58, 6.64, 7.09], [2.82, 9.59, 7.95], [9.6, 1.34, 9.72], [10.34, 9.8, 1.43], [6.51, 2.75, 10.25], [1.31, 8.55, 6.16], [4.26, 1.42, 1.35], [8.24, 5.02, 9.66], [8.03, 4.14, 2.03], [3.84, 6.83, 3.97], [4.6, 0.52, 4.49], [3.31, 4.06, 10.49], [4.1, 7.31, 7.04], [1.69, 5.7, 5.92], [7.18, 1.35, 5.84], [1.97, 2.16, 4.64], [8.27, 9.64, 6.24], [6.91, 0.39, 8.92]], "O": [[1.0, 9.61, 7.65], [2.8, 0.49, 4.3], [8.86, 5.46, 6.06], [10.53, 8.4, 9.63], [9.58, 3.38, 4.48], [3.31, 8.02, 8.7], [5.04, 3.98, 9.81], [9.38, 10.34, 2.78], [3.57, 3.2, 4.73], [4.88, 1.48, 3.05], [0.75, 9.22, 4.71], [0.99, 5.5, 4.37], [6.04, 1.72, 1.07], [9.39, 6.3, 8.79], [6.42, 3.67, 2.91], [7.92, 1.71, 9.7], [9.99, 3.38, 7.13], [9.68, 3.94, 9.98], [7.67, 8.55, 5.05], [7.6, 5.83, 2.73], [2.81, 0.9, 0.58], [10.57, 0.65, 0.47], [0.36, 6.07, 0.28], [3.01, 8.76, 6.41], [6.37, 9.75, 10.03], [5.28, 9.61, 4.57], [6.8, 8.51, 1.74], [5.63, 1.63, 9.1], [4.63, 5.96, 8.03], [7.63, 2.97, 6.19], [0.51, 1.85, 9.03], [5.61, 7.07, 4.14], [1.83, 4.66, 7.28], [1.7, 2.07, 6.33], [9.29, 8.51, 7.2], [4.2, 5.36, 3.07], [3.06, 5.77, 10.37], [8.27, 2.28, 2.28], [1.41, 3.57, 0.51], [5.63, 7.98, 6.6], [8.86, 0.52, 5.48], [5.74, 4.58, 5.23], [7.03, 4.67, 8.42], [4.71, 3.45, 7.34], [4.96, 7.59, 0.12], [0.65, 7.0, 6.59], [7.12, 1.18, 3.99], [4.44, 9.79, 1.44], [7.39, 4.1, 0.39], [7.07, 0.06, 7.15], [1.51, 9.84, 2.26], [5.32, 1.69, 5.69], [2.79, 2.83, 9.25], [3.27, 6.43, 5.6], [0.52, 1.15, 3.96], [3.49, 0.48, 7.97], [8.31, 6.5, 0.2], [2.47, 8.26, 0.46], [1.68, 3.27, 3.25], [3.8, 3.22, 1.41], [3.15, 8.12, 3.07], [9.63, 8.15, 1.26], [9.22, 10.5, 8.73], [9.92, 4.41, 1.98]], "Si": [[10.18, 9.3, 8.37], [5.43, 4.67, 8.37], [8.95, 3.84, 5.98], [5.73, 8.95, 0.64], [2.97, 9.02, 1.78], [9.83, 7.1, 10.36], [1.36, 10.38, 3.84], [4.92, 3.32, 5.69], [0.08, 4.49, 0.48], [3.46, 7.28, 10.17], [6.08, 8.33, 5.11], [6.55, 2.04, 2.67]], "Ti": [[1.08, 3.07, 7.64], [9.12, 1.19, 3.7]]}}, "density": {"method": "The volume that VASP's r²SCAN+rVV10 gave after the learned potential's quench.", "known_error": "It was 4% from the measured density (root mean square) in 45 oxide glasses and dense films.", "g_per_cm3": 2.92}, "thermal_conductivity": {"method": "Calculated by the harmonic theory of Allen and Feldman, in r²SCAN+rVV10 without spin, by our plane-wave PAW DFT code. That relaxed the cell's atoms again at its volume, to 0.003 eV/Å, and found its force constants by perturbation theory, at 500 eV and Γ. They were interpolated to 4×4×4 wavevectors, with the long-ranged forces of the Born charges. A mode's diffusivity sums its couplings to the others by the heat flux, and we gave that sum's delta function a Gaussian's standard deviation of 1.5 meV, which is four spacings of the lower half of the modes. The modes have Bose–Einstein statistics, and the structure is frozen at every temperature. Anharmonicity, the long free paths of sound waves, any electrons' heat and a film's interfaces are left out.", "known_error": "It usually reads low, and it failed its check on films. For about 55 bulk oxide glasses at room temperature, it gave a median 0.8 of the measured value, and 0.65 to 1.1 for eight in ten. About a quarter of those were measured as diffusivities, which we multiplied by our own heat capacities. For 19 oxide and nitride films the median was 0.8 too, but that range was 0.5 to 1.6, and it predicted the changes between one laboratory's films no better than assuming none. In–Zn and In–Ga–Zn oxides read 0.45 to 0.75, and no oxide of Hf or Zr could be checked. Other temperatures are nearly unchecked, and the cold values can be much lower still, as Si₃N₄'s was at 100 K.", "at_300_k_w_per_m_k": 1.16, "along_x_y_and_z_at_300_k_w_per_m_k": [1.14, 1.26, 1.07], "by_temperature_w_per_m_k": {"100 K": 0.483, "150 K": 0.73, "200 K": 0.917, "250 K": 1.06, "300 K": 1.16, "400 K": 1.3, "500 K": 1.38, "600 K": 1.43}}, "dielectric_response": {"method": "Perturbation theory in r²SCAN+rVV10 by our DFT code, on a shifted 2×2×2 mesh, with the ions' part from the harmonic modes at Γ. One soft mode can dominate that part in a cell.", "known_error": "These weren't themselves checked against measurements. In 356 oxide cells both constants were a median 2% above those of a method in VASP, whose static constant erred by about 25% against measured oxides. That one was 1.6 to 1.8 times too high for five of nine films with much La or Zr, and only 0.4 to 0.6 of the four highest measured constants, those of Nb₂O₅, SrTa₂O₆, LaLuO₃ and a bismuth borate.", "electronic_dielectric_constant": 2.73, "static_dielectric_constant": 6.97, "mean_born_charges_e": {"Al": 2.8, "O": -1.78, "Si": 3.25, "Ti": 3.83}}, "run_times": ["r²SCAN+rVV10 relaxation, perturbation theory with a field and Allen–Feldman sums in our DFT code (102 atoms): 368 s on 16 vCPUs (AMD EPYC)."]}